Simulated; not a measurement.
{"formula": "LaSe2S", "space_group": "Cmcm", "property": "orbital make-up of the electronic states", "method": {"name": "r²SCAN+rVV10, with Löwdin's projections of the states", "program": "our DFT code", "known_error": "In our tests on 61 crystals, our DFT code and VASP agreed within 0.05 eV on a centre and 1 point on a share nine times in ten, but another choice of orbitals often changes a share by 10 to 60% of itself, and typically moves a centre by 0.1 eV, or by 0.3 for an early metal's d and 0.7 for a metal's p."}, "notes": ["Our DFT code projects the states on free atoms' orbitals, made orthogonal by Löwdin's method, and our own script averages over energy, so counts and shares are approximate.", "A shell's centre is the mean energy of the middle 80% of its filled states, over all its element's atoms, and its marks are the means around their 10% and 90% points. Its count includes its share of the bonds, so a formally empty shell has one too.", "Energies are from the Fermi level, and states are counted down to −12 eV, or −17 for La 5d, Se 4p and S 3p. A shell may have gaps between its marks, so its centre is a mean and needn't be a level. Weight in a distant band can pull a mark far out, and the centre too.", "Densities of states are of both spins, and are converged to about 5%, except beside narrow peaks and in dips. Those at the Fermi level are averaged over about 0.1 eV, so beside a steep edge they take in its tail.", "The rest of the states lies in shells that aren't named, such as most elements' outer s, or in no orbital, as between the atoms. Most metals' empty p shells aren't projected on, so their neighbours' counts and shares take in part of that weight.", "The d shell of La is wide enough to take in part of the neighbours' states, so its weight in the filled states and at the Fermi level can be too high.", "The f shell of La is empty in the free atom, so its count is mixed in from other states, and its weight in the filled states and at the Fermi level depends much on the projection.", "These states are calculated without spin–orbit coupling, which would split Se 4p."], "structure": {"cell": {"a": 3.948, "b": 24.65, "c": 3.972}, "sites": [["La", "4c", 0, 0.1741, 0.25], ["Se", "4c", 0, 0.5716, 0.25], ["Se", "4c", 0, 0.9284, 0.25], ["S", "4c", 0, 0.2956, 0.25]], "relaxed_in": "r²SCAN+rVV10", "starting_structure": "a calculated one from the Alexandria database"}, "values": {"filled_shells": {"La 5d": {"electrons_per_atom": 1.9, "centre_eV": null, "lower_mark_eV": null, "upper_mark_eV": -1.3}, "La 4f": {"electrons_per_atom": 0.2, "centre_eV": -1.94, "lower_mark_eV": -4.3, "upper_mark_eV": -0.9}, "Se 4p": {"electrons_per_atom": 4.1, "centre_eV": -2.9, "lower_mark_eV": null, "upper_mark_eV": -0.9}, "S 3p": {"electrons_per_atom": 4.7, "centre_eV": -2.54, "lower_mark_eV": -3.9, "upper_mark_eV": -1.4}}, "states_at_the_fermi_level_per_eV_per_atom": 0.17, "mean_states_per_eV_per_atom_in_ranges_from_the_fermi_level": {"−1.5 to 0 eV": 0.48, "−0.3 to 0 eV": 0.17, "0 to 0.3 eV": 0.16, "0 to 1.5 eV": 0.18}, "shares_at_the_fermi_level_percent": {"Se 4p": 85, "S 3p": 3, "La 5d": 2, "La 4f": 2, "the rest": 8}, "states_at_the_fermi_level_per_eV_per_atom_of_its_element": {"La 5d": 0.015, "La 4f": 0.013, "Se 4p": 0.29, "S 3p": 0.018}}, "ground_state": {"method": "r²SCAN+rVV10", "program": "our DFT code", "energy_above_hull_meV_per_atom": 38, "magnetic_order": "none"}, "notes_on_the_results": {"notes": ["Part of La 5d lies far down, among the s bands, which pull its lower mark down to −12.5 eV, and can pull its centre too, which comes out at −3.92 eV, so neither is given as a value.", "Part of Se 4p lies far down, among the s bands, which pull its lower mark down to −6.2 eV, so that isn't given as a value.", "Within 1.5 eV of the Fermi level the density of states, per eV and atom and averaged over about 0.1 eV, is highest (1.07) at the lower end of that range. Within 1.5 eV of the Fermi level it is lowest (0.16) at +0.45 eV."]}, "run_times": {"this_property": ["Our DFT code, r²SCAN+rVV10 single point with density of states (8 atoms, 9×9×9 k-mesh, 17×17×17 k-mesh for the density of states): 48 s on 16 vCPUs (AMD EPYC)."]}}